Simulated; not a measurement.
{"fragment": "Ni(dmap)2", "formula": "NiC10H24N2O2", "covered_by": "dmap*, 3 in the cell, or 1.8 a nm²", "abbreviations": {"dmap": "1-dimethylamino-2-propoxide, C5H12NO"}, "face": "NiAl(110)", "about": "Part of a network of reactions for the thermal atomic layer deposition of NiAl on itself. The slab was cut from the crystal at rev-vdW-DF2's lattice (a = 2.881 Å), and is 6.2 Å thick, with its lowest 50% of atoms held and Al and Ni outermost. In rev-vdW-DF2 it had the lowest surface energy of 8 endings of 5 low-index faces that aren't polar, each in its smallest cell, at chemical potentials midway between those of the film's equilibria with its two neighbouring solids. In rev-vdW-DF2's tests of this slab with Cl, CO and an adatom, a finer k-mesh than the energies' moved an energy of adsorption by up to 0.02 eV (1.2%), a wider cell (where the site was the same) by 0.01 eV (1.1%), and more held layers by 0.04 eV (2.9%), where the percentages are of those energies' mean size.", "method": "Plane-wave PAW DFT in our DFT code. rev-vdW-DF2 made the structures and vibrations, from starts that learned potentials proposed, and r²SCAN+rVV10, optB88-vdW and RPBE are single points on those structures. optB88-vdW is close kin to rev-vdW-DF2, so their agreement shows little. RPBE has no dispersion, so it binds large fragments too weakly, to the slab and to each other. A star marks what is adsorbed. Energies are electronic, with no zero-point energy unless they say so. PET-MAD ran with D3 dispersion. The slab is Al56Ni56, with its lowest 56 atoms held, in a cell of 1.64 nm² by 32.5 Å, with a dipole correction. Its k-mesh is 2×2 shifted for structures and 3×3 for energies, which are extrapolated from a Gaussian smearing of 0.2 eV. Each energy had a search for lower electronic states. rev-vdW-DF2's also tested for a magnet, and the other methods have spin only where it found one. In a bond or a structure the slab's atoms are marked (s) and the layer's (l), and z is from the slab's highest atom under the layer alone. Atoms count as bonded within 1.22 times the sum of their covalent radii plus 0.1 Å, and hollows of different stacking aren't told apart. Wavenumbers are with the slab held still, so by the reduced mass the stretch of a bond to one of its atoms is too low, by up to about half where that atom is much the lighter. The layer is held still too, so the stretch of a heavy atom's bond to one of its light atoms can be several times too low. The layer's copies are spectators, and whatever the equation names is added to them. Every structure has that same count, which stay whole on the slab but are arranged anew, and its energy is taken against the layer alone, as its own search arranged it, which needn't be the lowest way. What is added can squeeze the spectators into the rest of a small cell, which can cost more than on a wide face at this coverage. Only a metal atom that is added, bare or in a complex, may bond to spectators, and not if one of its ligands is their like. Any other bond to one counts as another species, and so as another step. Whether such a layer would form, or last at a process's temperature, isn't tested here.", "the_layer_alone_in_rev-vdW-DF2": {"copies_by_their_bonds": {"N to 1 Al; O to 2 Al": 1, "N to 1 Al; O to 1 Al": 1, "N to 1 Al; O to 2 Al and 1 Ni": 1}}, "known_errors": ["Against 9 binding energies of H, O and small molecules on Ru, Rh and Ir, derived from measurements, the mean absolute error was 0.33 eV (29% of the mean size) in rev-vdW-DF2, 0.49 (43%) in r²SCAN+rVV10, 0.33 (29%) in optB88-vdW and 0.29 (25%) in RPBE. In rev-vdW-DF2, all of them were too strong. RPBE's error is mostly that of NH₃ and two alkanes, which it binds too weakly or not at all. In rev-vdW-DF2, 7 differences between them of over 0.2 eV (0.61 on average) were 25% off, and 100% had the right sign. So rev-vdW-DF2 missed our pass mark (0.2 eV and 25%, with differences under 50% off and 85% right in sign). Trends between faces are barely tested. No measured case had a halogen, a precursor or a large ligand, or was on Mo or a compound.", "In all 26 whole reactions that were checked against tabulated enthalpies (of metal halides, carbonyls and RuO₄), all four methods put the way from the gaseous precursor to the film too far uphill, by a mean 1.6 to 1.9 eV a molecule (47% to 57% of the mean size). Their spread doesn't show this error, and how it's shared among the steps is unknown.", "That check is of clean faces. Among spectators only two values were checked, water's binding among O on Ru and CO's barrier to burning among O on Rh (with 0.44 of a layer, against the measured 0.5), and the mean absolute error was 0.18 eV (20% of the mean size) in rev-vdW-DF2, 0.33 (37%) in r²SCAN+rVV10, 0.18 (21%) in optB88-vdW and 0.27 (30%) in RPBE. These are too few for a pass.", "A lower arrangement may exist. A fragment that is no step's reactant has seldom had such a start.", "Of 161 random states and tops on covered faces, a search twice as long from another seed found one lower by over 0.1 eV for 29 (18%), by 1.12 eV at most, and only a higher one for 25. It found one for 1 of the 2 that had none.", "In 14 random cases with no spin in the narrower cells, VASP's r²SCAN+rVV10 gave the saddles' heights over their two ends within 0.008 eV of this program's on average (1.0% of their mean size), and 0.04 eV at worst."], "search": "The learned potential PET-MAD relaxed 112 starts, and then 64 changes to the lowest. The starts brought the free molecule down onto the layer or into a hole in it, or took its poses from the clean face, so a lower form may lie behind a barrier. One more had DFT's state on the clean face, held while the spectators settled. Another learned potential relaxed the lowest again. DFT relaxed 6 of the proposed structures.", "reaction": "Ni(dmap)2(g) → Ni(dmap)2*", "its_energy_eV": {"covered": {"rev-vdW-DF2": -0.74, "r²SCAN+rVV10": -0.86, "optB88-vdW": -1.07, "RPBE": 0.56, "range": "1.63 eV, 202% of their mean size (0.33 eV without RPBE)", "signs": "differ, but only by RPBE's"}, "clean": {"rev-vdW-DF2": -2.03, "r²SCAN+rVV10": -2.5, "optB88-vdW": -2.34, "RPBE": -0.29}}, "rise_from_the_clean_face_eV": {"rev-vdW-DF2": 1.28, "r²SCAN+rVV10": 1.64, "optB88-vdW": 1.27, "RPBE": 0.85, "range": "0.79 eV, 63% of their mean size (0.37 eV without RPBE)", "signs": "agree"}, "in_rev-vdW-DF2": {"bonded": "it lies clear of the slab", "bonded_on_the_clean_face": "O to 1 Al (×2)", "bonds_to_the_slab_Å": "none, and the nearest contact is 3.59 Å", "own_bonds_Å": {"C2–C6": 1.53, "Ni1–O8": 1.85, "C6–O8": 1.4, "C6–C9": 1.52, "Ni1–N12": 1.94, "C9–N12": 1.49, "N12–C13": 1.48, "N12–C17": 1.48, "C21–C25": 1.52, "Ni1–O27": 1.84, "C25–O27": 1.4, "C25–C28": 1.52, "Ni1–N31": 1.93, "C28–N31": 1.5, "N31–C32": 1.48, "N31–C36": 1.48}, "bader_charge_e": -0.0, "bader_charges_e": {"Ni1": 0.86, "C2": 0.02, "C6": 0.58, "O8": -1.05, "C9": 0.28, "N12": -0.9, "C13": 0.29, "C17": 0.29, "C21": 0.02, "C25": 0.57, "O27": -1.05, "C28": 0.27, "N31": -0.9, "C32": 0.29, "C36": 0.29}, "work_function_eV": {"the_layer_alone": 2.86, "with_it": 2.75}, "wavenumbers_cm-1": "22 33 37 40 50 56 71 88 108 130 152 156 194 203 214 234 237 249 252 260 268 270 292 302 308 318 369 372 403 420 422 487 490 497 510 531 541 605 652 818 824 847 852 899 906 926 928 972 975 994 997 1060 1061 1073 1078 1080 1085 1120 1126 1162 1163 1170 1174 1230 1234 1252 1255 1287 1288 1305 1309 1339 1343 1348 1354 1373 1373 1399 1401 1416 1417 1426 1426 1430 1431 1440 1440 1442 1443 1443 1444 1456 1459 2739 2749 2889 2891 2893 2901 2908 2928 2933 2935 2972 2973 3000 3005 3009 3010 3014 3015 3016 3020 3052 3056 3057 3062", "to_the_nearest_spectators_Å": ["H37–H(l) 2.34", "Ni1–H(l) 2.46", "H30–H(l) 2.48"], "structure_Å": "Ni1 0.00 0.00 5.72; C2 1.23 3.78 6.58; H3 0.93 4.17 5.59; H4 0.92 4.49 7.35; H5 2.33 3.71 6.59; C6 0.63 2.39 6.80; H7 0.89 2.07 7.84; O8 1.11 1.48 5.85; C9 -0.89 2.42 6.66; H10 -1.41 2.99 7.46; H11 -1.14 2.87 5.69; N12 -1.38 1.01 6.64; C13 -2.69 0.91 5.97; H14 -3.45 1.48 6.55; H15 -2.97 -0.14 5.91; H16 -2.62 1.32 4.96; C17 -1.49 0.45 8.01; H18 -0.52 0.54 8.52; H19 -1.77 -0.60 7.93; H20 -2.26 1.01 8.58; C21 -1.31 -3.73 4.81; H22 -0.77 -4.68 4.70; H23 -1.71 -3.43 3.82; H24 -2.15 -3.88 5.50; C25 -0.39 -2.64 5.35; H26 0.08 -3.04 6.29; O27 -1.11 -1.47 5.62; C28 0.70 -2.28 4.36; H29 0.24 -2.02 3.40; H30 1.45 -3.08 4.19; N31 1.39 -1.05 4.88; C32 2.38 -1.39 5.92; H33 2.81 -0.45 6.31; H34 3.18 -2.02 5.49; H35 1.89 -1.93 6.74; C36 2.08 -0.35 3.77; H37 2.86 -1.01 3.34; H38 1.36 -0.11 2.98; H39 2.53 0.57 4.16; H(l) 4.24 -2.52 2.21; H(l) -0.45 1.41 3.75; H(l) 2.43 -5.34 3.92"}, "notes": ["Ni(dmap)2* is bound differently on the clean face (O to 1 Al (×2)), so the two faces' values are of unlike states."], "run_times": ["a search for a fragment's layers with the learned potential PET-MAD (283 atoms): 6,608 s on 16 vCPUs (AMD EPYC).", "anneals by molecular dynamics, and relaxations with a learned potential, and not DFT (169 atoms): 116 s on one shared H100.", "relaxations with a learned potential, and not DFT, 2 runs (169 to 208 atoms): 2 to 4 s each on one shared H100.", "rev-vdW-DF2 relaxation of a slab in our DFT code, 11 runs (169 to 208 atoms): 190 to 3,957 s each on 16 vCPUs (AMD EPYC, Intel Xeon).", "a run of our DFT code that needed more memory, 2 runs (169 atoms): 446 to 552 s each on 16 vCPUs (AMD EPYC, Intel Xeon).", "rev-vdW-DF2 single point on a slab in our DFT code, with a search for lower electronic states, 3 runs (169 to 208 atoms): 221 to 420 s each on 32 vCPUs (AMD EPYC).", "a search for a fragment's poses with the learned potential PET-MAD (151 atoms): 1,405 s on 16 vCPUs (AMD EPYC).", "a search for a fragment's poses among spectators with the learned potential PET-MAD (208 atoms): 2,196 s on 16 vCPUs (AMD EPYC).", "a search for spectators' places around a held fragment with the learned potential PET-MAD (208 atoms): 850 s on 16 vCPUs (AMD EPYC).", "r²SCAN+rVV10 single point on a slab in our DFT code, with a search for lower electronic states (169 atoms): 381 s on 16 vCPUs (AMD EPYC).", "optB88-vdW single point on a slab in our DFT code, with a search for lower electronic states (169 atoms): 154 s on 16 vCPUs (AMD EPYC).", "RPBE single point on a slab in our DFT code, with a search for lower electronic states (169 atoms): 318 s on 16 vCPUs (Intel Xeon).", "rev-vdW-DF2 single point on a slab in our DFT code, with a search for lower electronic states (169 atoms): 304 s on 16 vCPUs (Intel Xeon).", "rev-vdW-DF2 force constants of an adsorbate by finite differences in our DFT code, 7 runs (208 atoms): 1,293 to 2,973 s each on 16 vCPUs (AMD EPYC, Intel Xeon).", "r²SCAN+rVV10 single point on a slab in our DFT code, with a search for lower electronic states (208 atoms): 218 s on 32 vCPUs (AMD EPYC).", "optB88-vdW single point on a slab in our DFT code, with a search for lower electronic states (208 atoms): 144 s on 32 vCPUs (Intel Xeon).", "RPBE single point on a slab in our DFT code, with a search for lower electronic states (208 atoms): 137 s on 32 vCPUs (Intel Xeon)."]}